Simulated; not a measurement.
{"material": "amorphous Si₂N₂O", "defect": "Zr in place of Si", "method": "These results are calculated by density functional theory, in the hybrid HSE06 unless a key names another functional. The film is modelled by 6 periodic cells, with no surface, which were chosen from 32 for a low energy, a wide gap and few dangling bonds. First the learned potential PET-MAD-S 1.6 quenched 1 from the melt at about 60 K/ps, with springs to keep hot anions from pairing; learned NEP potentials quenched 5 from the melt at about 4 K/ps and a chosen density, with springs against gas molecules, and the learned PET-MAD-S 1.6 annealed those. r²SCAN then aged each by keeping whichever of over 100 local disturbances lowered it, and r²SCAN+rVV10 relaxed it to zero stress. Plain r²SCAN then relaxed its atoms once more. Each site is a random Si atom of a cell. The film only relaxes about the defect, and isn't melted or annealed with it, so an impurity that was there during growth may be bonded otherwise. Our plane-wave PAW DFT code relaxed each charge at fixed volume and spin, first in r²SCAN (500 eV) from distorted starts and from the neighbouring charges' structures, and then in HSE06 (450 eV) from the best of those, at the k-point (¼, ¼, ¼), with Γ too for the band edges. Spin–orbit coupling and zero-point motion are left out. Charged cells have Kumagai and Oba's correction, and vertical levels that of Gake et al., both in our own code, with the film's dielectric constants from perturbation theory in r²SCAN, at Γ in one to three of its cells.", "known_error": "In our tests, mostly on vacancies, H and main-group guests in oxides and nitrides, a site's thermodynamic level in HSE06 moved by 0.05 eV in VASP at the same structures (root mean square), by 0.2 in a cell four times as large, and by 0.2 with 60% more starts, which moved a mean of six sites by 0.1. Most hardly moved, and a few by 1 eV or more. Those starts moved HSE06's vertical levels by 0.4 eV, and formation energies in both HSE06 and r²SCAN by 0.2, apart from two sites in Si₃N₄. Where we compared them, HSE06's gaps of such cells lay from about 1.5 eV under measured ones (SiO₂ and AlN) to about 1 over (Nb₂O₅), so whether a level near an edge is in a real film's gap isn't settled.", "check_against_measurements": "We found no measured level of an identified defect in an amorphous nitride. In HSE06, eleven vertical levels in amorphous oxides were 0.9 eV from measured absorption, photoemission and detrapping energies (root mean square), which misses our bar of 0.6, though an absorption also has the attraction that these leave out. The error in a change was 1.2 eV, against 2.1 for predicting none. HSE06's thermodynamic levels in two silicate glasses failed against redox potentials in melts: under 80% of pairs were in order, and changes were worse than predicting none. A melt compensates each charge and these cells don't, and the errors follow the defect's charge, by about 1 eV for each unit.", "definitions": "A level is the Fermi level at which two relaxed charges are equal in energy, whatever barrier lies between them. A vertical level keeps the atoms of its first charge, and has no attraction between electron and hole. Each method's edges are its own highest filled and lowest empty levels of the same cell with nothing added. They can be tail states, and they and the film's own traps can lie on the miscoordinated atoms that a fast quench leaves. U is the level at which a charge gains an electron less that at which it loses one. It is given only at sites where every carrier is on or beside the defect, and the spin on the Zr changes in both steps with no bond between anions made or broken, so its mean needn't be the difference of the mean levels. A carrier counts as spread if under about half of it lies in a sphere of 15 atoms' volume. So small a cell can't hold a shallow, hydrogen-like state. A state with no unpaired electron is spin-restricted. Each method has its own state of each charge, which is the lowest that it found, except that one with a spread carrier has to be 0.7 eV lower to count, and one with a carrier trapped elsewhere 0.5 eV. Charges that weren't tried can be lower, as the film itself can trap further carriers. A bond is any contact within 0.45 Å of the covalent radii's sum that no third atom bridges at over 80°. Formation energies have the Fermi level at the method's own valence edge, and exchange atoms with ω-Zr and Si. They leave out what the glass itself gained, where undoing the defect shows a gain. If the Zr held all the change, its formal valence would be the charge plus 4. An atom's spin or share is that in its Voronoi cell.", "charges_tried": ["+1", "0", "−1"], "site": "3 of 6", "place_angstrom": [4.1, 8.18, 6.9], "bonds_of_the_Si_that_was_there_in_r2scan": "O at 1.64, N at 1.69, N at 1.71, N at 1.75 Å", "the_host_cells_atoms_by_number_of_bonds_in_r2scan": {"N": {"2": 1, "3": 42, "4": 1}, "O": {"2": 22}, "Si": {"4": 44}}, "structure_before_relaxing_made_from_the_r2scan_host": {"lattice_angstrom": [[10.882, 0.043, 0.028], [0.043, 10.531, -0.112], [0.028, -0.112, 10.928]], "positions_angstrom": {"N1": [3.54, 1.75, 7.59], "N2": [4.37, 1.35, 4.31], "N3": [6.91, 5.54, 5.62], "N4": [8.77, 7.48, 9.7], "N5": [7.25, 0.51, 3.97], "N6": [9.35, 7.92, 1.51], "N7": [2.83, 6.59, 3.69], "N8": [6.58, 8.0, 3.61], "N9": [4.87, 3.47, 5.88], "N10": [1.33, 0.74, 10.61], "N11": [2.66, 8.43, 6.0], "N12": [3.5, 10.51, 1.54], "N13": [9.22, 5.3, 0.28], "N14": [0.47, 10.29, 5.78], "N15": [8.69, 10.05, 10.65], "N16": [6.85, 6.48, 1.31], "N17": [10.92, 7.11, 3.71], "N18": [3.89, 5.09, 1.37], "N19": [2.04, 6.16, 10.32], "N20": [1.95, 9.88, 8.11], "N21": [6.34, 1.31, 6.62], "N22": [5.47, 5.63, 9.98], "N23": [1.88, 7.98, 1.6], "N24": [10.77, 5.55, 8.6], "N25": [2.93, 4.0, 3.85], "N26": [4.69, 7.68, 1.34], "N27": [8.09, 1.67, 8.77], "N28": [4.8, 7.43, 5.56], "N29": [6.72, 2.89, 4.08], "N30": [7.58, 9.65, 8.17], "N31": [2.05, 2.85, 5.73], "N32": [10.25, -0.04, 8.55], "N33": [5.35, 5.42, 3.75], "N34": [8.02, 5.11, 8.52], "N35": [9.54, 5.86, 6.01], "N36": [0.86, 2.49, 1.92], "N37": [0.3, 8.65, 10.29], "N38": [3.69, 9.12, 3.49], "N39": [1.55, 3.73, 10.6], "N40": [7.3, 3.44, 10.73], "N41": [10.88, 4.27, 4.09], "N42": [4.73, 9.72, 7.41], "N43": [5.84, 3.13, 8.7], "N44": [8.96, 3.05, 2.29], "O45": [6.29, 0.71, 10.39], "O46": [0.34, 7.77, 7.07], "O47": [1.95, 0.72, 3.89], "O48": [6.03, 8.27, 9.91], "O49": [2.86, 8.91, 10.51], "O50": [10.34, 1.63, 4.09], "O51": [3.95, 7.26, 8.25], "O52": [1.28, 5.48, 6.0], "O53": [9.19, 1.22, 6.46], "O54": [0.64, 2.01, 7.7], "O55": [7.22, 1.41, 1.57], "O56": [8.78, 5.78, 3.1], "O57": [8.95, 8.87, 4.18], "O58": [8.04, 3.49, 6.53], "O59": [10.03, 2.57, 10.71], "O60": [1.28, 5.42, 1.89], "O61": [6.84, 9.31, 5.75], "O62": [6.55, 7.17, 7.9], "O63": [6.74, 9.43, 1.44], "O64": [3.84, 0.51, 9.84], "O65": [0.08, 9.72, 2.98], "O66": [2.2, 4.15, 8.12], "Si67": [9.97, 5.73, 4.25], "Si68": [1.35, 4.88, 9.32], "Si69": [1.69, 7.78, 10.83], "Si70": [1.44, 6.79, 2.74], "Si71": [7.39, 8.16, 8.93], "Si72": [6.05, 1.45, 4.75], "Si73": [6.26, 7.97, 1.94], "Si74": [8.14, 5.13, 6.73], "Si75": [8.88, 3.58, 0.58], "Si76": [2.27, 5.05, 0.65], "Si77": [10.57, 2.9, 3.01], "Si78": [2.83, 0.15, 0.1], "Si79": [5.19, 6.1, 0.76], "Si80": [2.08, 2.7, 7.38], "Si81": [3.43, 8.73, 1.81], "Si82": [6.05, 4.27, 4.82], "Si83": [6.04, 6.73, 4.68], "Si84": [7.97, 2.02, 7.12], "Si85": [0.76, 10.09, 9.39], "Si86": [3.78, 5.25, 3.12], "Si87": [1.28, 9.05, 6.69], "Si88": [0.08, 6.16, 6.92], "Si89": [3.43, 7.88, 4.6], "Si90": [3.47, 0.17, 8.29], "Si91": [5.33, 7.04, 9.05], "Si92": [7.73, 2.02, 2.98], "Si93": [10.62, 0.82, 7.11], "Si94": [6.78, 2.12, 9.77], "Si95": [1.5, 4.24, 4.89], "Si96": [6.36, 10.09, 7.05], "Si97": [6.67, 4.49, 9.46], "Si98": [7.17, 0.12, 0.64], "Si99": [3.39, 0.25, 3.37], "Si100": [0.43, 0.3, 4.22], "Si101": [3.54, 2.79, 4.89], "Si102": [10.03, 8.44, 3.06], "Si103": [8.55, 6.32, 1.54], "Si104": [0.7, 2.42, 0.31], "Si105": [5.05, 2.54, 7.3], "Si106": [9.27, 5.8, 9.52], "Si107": [8.68, 0.1, 9.11], "Si108": [9.56, 8.53, 10.86], "Si109": [7.42, 9.37, 4.25], "Zr110": [4.1, 8.18, 6.9]}}, "gap_in_hse06_ev": 4.23, "gap_in_r2scan_ev": 3.28, "levels": [{"charges": "+1/0", "above_valence_edge_in_hse06_ev": 0.35, "below_conduction_edge_in_hse06_ev": 3.88, "above_valence_edge_in_r2scan_ev": -0.24, "notes_on_hse06": ["Here a carrier lies mainly on the film's atoms beyond the defect's first neighbours at charge +1, in a trap that the film has anyway or that the defect made."]}, {"charges": "0/−1", "above_valence_edge_in_hse06_ev": 3.69, "below_conduction_edge_in_hse06_ev": 0.54, "above_valence_edge_in_r2scan_ev": 3.05}], "vertical_levels": [{"from_charge": "0", "to_charge": "−1", "above_valence_edge_in_hse06_ev": 4.65, "below_conduction_edge_in_hse06_ev": -0.41, "notes_on_hse06": ["Here it lies within the conduction band."]}, {"from_charge": "−1", "to_charge": "0", "above_valence_edge_in_hse06_ev": 2.65, "below_conduction_edge_in_hse06_ev": 1.59}], "states_in_hse06": [{"charge": "+1", "unpaired_electrons": 1, "carriers": "some trapped elsewhere in the film", "lowest_of_the_charges_tried_at_fermi_levels": "below 0.35 eV", "formation_energy_in_r2scan_ev": 0.46, "correction_included_in_hse06_ev": 0.47, "bonds_of_the_added_Zr": "O at 1.96, N at 1.97, N at 2.04, N at 2.05, O at 2.62, N at 2.82 Å", "atoms_with_most_spin": [{"atom": "N36", "spin": 0.84, "from_the_added_atom_angstrom": 8.0, "bonds": "Si at 1.72, Si at 1.72 Å"}], "unpaired_electrons_tried_in_either_method": [1], "starts": {"HSE06": 3, "r²SCAN": 8}, "largest_force_ev_per_angstrom": 0.019, "relaxed_positions_of_atoms_that_moved_over_0.15_angstrom": {"N11": [2.49, 8.42, 5.84], "N22": [5.58, 5.56, 10.13], "N42": [4.82, 9.93, 7.57], "O48": [6.15, 8.28, 10.06], "O51": [3.86, 7.13, 8.85], "O62": [6.33, 7.23, 7.99], "O64": [3.76, 0.63, 9.9], "Si91": [5.35, 7.02, 9.35], "Zr110": [4.01, 8.09, 7.15]}}, {"charge": "0", "unpaired_electrons": 0, "lowest_of_the_charges_tried_at_fermi_levels": "above 0.35 eV and below 3.69 eV", "formation_energy_in_r2scan_ev": 0.22, "bonds_of_the_added_Zr": "O at 1.96, N at 1.97, N at 2.04, N at 2.05, O at 2.65, N at 2.78 Å", "unpaired_electrons_tried_in_either_method": [0], "starts": {"HSE06": 1, "r²SCAN": 7}, "largest_force_ev_per_angstrom": 0.015, "relaxed_positions_of_atoms_that_moved_over_0.15_angstrom": {"N11": [2.48, 8.42, 5.81], "N22": [5.59, 5.56, 10.13], "N42": [4.82, 9.92, 7.56], "O48": [6.15, 8.27, 10.05], "O51": [3.86, 7.11, 8.83], "O62": [6.34, 7.22, 7.99], "Si91": [5.35, 7.02, 9.34], "Zr110": [3.98, 8.1, 7.15]}}, {"charge": "−1", "unpaired_electrons": 1, "carriers": "on or beside the defect", "lowest_of_the_charges_tried_at_fermi_levels": "above 3.69 eV", "formation_energy_in_r2scan_ev": 3.26, "correction_included_in_hse06_ev": 0.1, "bonds_of_the_added_Zr": "O at 1.97, N at 2.10, N at 2.13, N at 2.13, N at 2.54 Å", "atoms_with_most_spin": [{"atom": "Zr110", "spin": 0.63}], "other_minima": [{"uncorrected_energy_over_this_in_hse06_ev": -0.12, "unpaired_electrons": 1, "carriers": "some trapped elsewhere in the film"}], "unpaired_electrons_tried_in_either_method": [1], "starts": {"HSE06": 2, "r²SCAN": 8}, "largest_force_ev_per_angstrom": 0.021, "relaxed_positions_of_atoms_that_moved_over_0.15_angstrom": {"N11": [2.34, 8.51, 5.63], "N22": [5.66, 5.54, 10.13], "N42": [4.78, 9.92, 7.58], "O51": [3.93, 6.89, 8.75], "O64": [3.77, 0.64, 9.9], "Si87": [1.17, 9.07, 6.59], "Si91": [5.43, 6.93, 9.21], "Zr110": [3.67, 8.13, 7.25]}}]}